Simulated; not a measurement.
{"formula": "ZrO2", "space_group": "P4_2/nmc", "property": "point defect", "of": {"defect": "Si on Zr's site"}, "method": {"name": "r²SCAN supercell at one k-point, searched from several starting structures in PBEsol, corrected for its size, and set against HSE06's band edges, with the energies of the states that are stable or nearly so from a larger supercell of 144 atoms", "program": "VASP 6.6.1, with our DFT code for the band edges and the permittivity, and pydefect 0.10.1 for the correction", "known_error": "This sort of defect wasn't checked systematically, but donors' levels deeper than 0.1 eV were 0.4 eV from measured ones on average, and anion vacancies' 0.6 eV; formation energies were 0.5 eV off for Schottky and Frenkel pairs, nearly all in halides, and a like calculation of neutral oxygen vacancies was 0.8 eV off; those tests had no larger supercell."}, "notes": ["Charges from +4 to −2 were calculated, in a supercell of 60 atoms whose images lie 9.6 Å apart. There, at one mean-value k-point, away from Γ, VASP relaxed 26 defect structures with PBEsol, and then, with r²SCAN, the best at each charge that the defect held. A relaxation stops, often at its first step in the second functional, once it is predicted to gain under 4 meV more in the first or 8 meV in the second, and that gain is counted. One that runs out of steps may have up to 50 meV left. The size correction (after Kumagai and Oba) uses a static permittivity of 18 to 75 by axis.", "The remaining notes are on the crystal's structure and ground state.", "The gap in r²SCAN is typically 20 to 30% too narrow, by our tests."], "caution": "Some of these results are doubtful; see the notes after them.", "structure": {"origin_choice": 2, "cell": {"a": 3.601, "c": 5.228}, "sites": [["Zr", "2a", 0.75, 0.25, 0.75], ["O", "4d", 0.25, 0.25, 0.0532]], "relaxed_in": "r²SCAN", "starting_structure": "a calculated one from the Materials Project"}, "values": {"host_band_gap_eV": 5.71, "stable_charges": null, "transition_levels": [{"charges": "+4/+3", "above_valence_band_eV": 1.04, "below_conduction_band_eV": 4.67}, {"charges": "+3/+2", "above_valence_band_eV": null, "below_conduction_band_eV": null}, {"charges": "+2/0", "above_valence_band_eV": null, "below_conduction_band_eV": null}], "formation_energy_with_fermi_level_at_valence_band_top_eV": {"+4": -3.24, "+3": -2.2, "+2": null, "0": 1.69, "-1": 8.13, "-2": 13.39}, "formation_energy_with_fermi_level_in_mid_gap_eV": 1.69, "growth_for_these_energies": {"favours_the_defect": "most", "chemical_potentials_from_elements_at_0_K_eV": {"Si": -7.19, "Zr": -8.95}, "in_equilibrium_with": ["solid ZrSiO₄ from the Materials Project"]}, "unpaired_electrons": {"+4": 0, "+3": 1, "+2": 0, "0": 0}}, "ground_state": {"method": "r²SCAN", "program": "our DFT code", "energy_above_hull_meV_per_atom": 27, "magnetic_order": "none"}, "notes_on_the_results": {"notes": ["Aligned by the mean electrostatic potential, HSE06's valence-band top lies 0.73 eV below r²SCAN's, and its conduction-band bottom 0.39 eV above r²SCAN's, whose gap is 4.59 eV with the supercell's settings. Unless it is said below, a deep level stays put while those edges move, so its depth changes by that edge's shift.", "With r²SCAN, VASP also relaxed the states that are stable or nearly so in a larger supercell, of 144 atoms whose images lie 12.7 Å apart, and corrected them likewise. That changed their energies by +0.37 eV at +4, +0.43 eV at +3, +0.24 eV at +2, +0.13 eV at +1, +0.21 eV at 0 and +0.01 eV at −2. The results include those changes, while the structures, the relaxation that follows a capture and any other state's energy are the first cell's. Counting from the valence-band top, the first cell alone gave (+4/+3) at 0.97 eV; (+3/0) at 1.37 eV. Not all of that is settled. A still larger cell might move the formation energy by up to as much again, either way.", "No negative state was found to be stable in the gap (though the crossing (0/−2) lies only 0.15 eV inside the conduction band).", "At a charge of 0, it has 4 O at 1.68 Å, where Zr had 8 O at 2.07 to 2.40 Å. At a charge of +3, with one unpaired electron and 82% of the atoms' spin on two O, it has 5 O at 1.66 to 1.90 Å, where Zr had 8 O at 2.07 to 2.40 Å, and lies 0.8 Å off the site, and one O atom has moved 1.1 Å towards the defect's site. At a charge of +4, it has 5 O at 1.67 to 1.96 Å, where Zr had 8 O at 2.07 to 2.40 Å, and lies 0.8 Å off the site, and one O atom has moved 1.2 Å towards the defect's site.", "At a charge of +2 it or the atoms near it can rearrange, but the best such structure that was found misses being stable by 0.18 eV where it comes nearest: it has 6 O at 1.69 to 2.54 Å, where Zr had 8 O at 2.07 to 2.40 Å, and lies 0.6 Å off the site, and one O atom has moved 1.1 Å towards the defect's site.", "The following capture's numbers are only for information, and aren't settled, since the energy of one of its two charges isn't. At a charge of +3 the defect can capture an electron from the conduction-band bottom, which frees 4.23 eV. The atoms then move, by 3.8 amu^½ Å in mass-weighted distance, and give 1.43 eV to phonons, so the emission peaks at 2.80 eV. Of that relaxation, 0.30 eV is the correction for the cell's size, mostly for the ions' polarisation beyond it. The motion and its forces are only those within the cell. By the forces that set off that motion, the phonons' mean energy is 81 meV, and so the Huang–Rhys factor is 18. That makes the band 0.80 eV wide at half its height in the cold, and 0.84 eV at 300 K. The two states' parabolas cross 1.4 eV up, which is the classical barrier to capture without light. Any error in HSE06's gap passes into these energies. This capture is at the level (+3/+2), 1.48 eV above the valence-band top and 4.23 eV below the conduction-band bottom. That isn't among the levels above, since the state at a charge of +2 misses being stable by 0.18 eV where it comes nearest. In that state, it has 6 O at 1.69 to 2.54 Å, where Zr had 8 O at 2.07 to 2.40 Å, and lies 0.6 Å off the site, and one O atom has moved 1.1 Å towards the defect's site.", "The closed shell at a charge of +2 came out unstable beside a stable open one, from whose structure it wasn't started. So a lower form or spin of it may have been missed, and its energy and levels aren't settled.", "These numbers aren't settled, and are only for information. The charges that came out stable are +4, +3 and 0. With the Fermi level at the valence-band top, the formation energy came out at −0.72 eV at a charge of +2. Counted from the valence-band top, the runs put the level (+3/0) at 1.30 eV.", "With the Fermi level at the valence-band top, the formation energy is 0.86 eV at a charge of +1. By these runs that charge is never stable.", "O₂ is taken as no richer than at 1000 K and 1 bar, and all else is at 0 K. With the Fermi level less than 0.81 eV above the valence-band top its energy is below zero, so it would form until it had pushed the Fermi level back.", "By this method, but for the move of the valence-band top to HSE06's, the last hole at a charge of +4 is bound hardly more deeply, if at all, than one that traps itself in the perfect crystal, which gains 0.48 eV with its self-interaction avoided. So it may belong or pass to the host, and that charge may not be stable. An electron that might trap itself beside it wasn't sought. This Si has no valence electron left to give once the defect's charge is 0, so at +4 the further holes are on the host's atoms, some of which may have formed a new bond. Only the nearest neighbours are listed, so longer bonds may be left out. HSE06 often makes so wide a gap too narrow, by a few tenths of an eV or, in the widest, by over 2 eV, so levels may lie further from one edge or both than is given, and one just inside the true gap may be missed. The edges' error also passes into the formation energies of charged states, and of those with a shallow or localised carrier.", "The remaining notes are on the crystal's structure and ground state.", "The crystal lies 27 meV per atom above another structure of this formula, a measured one (COD 2300296) in space group P2_1/c."]}, "run_times": {"this_property": ["Our DFT code, r²SCAN single point (6 atoms, 150 k-points): 6 s on 4 vCPUs (Intel Xeon).", "Our DFT code, HSE06 single point with band energies (6 atoms, 72 k-points, bands at 4 k-points): 11 s on 16 vCPUs (AMD EPYC).", "Our DFT code, r²SCAN single point with band energies (6 atoms, 256 k-points, bands at 4 k-points): 9 s on 4 vCPUs (Intel Xeon).", "Our DFT code, r²SCAN DFPT Γ-point phonons, permittivity and Born charges with their ground state (6 atoms, 150 k-points, further k-points of its own for the field's response): 19 s on 4 vCPUs (AMD EPYC).", "pydefect, finite-size charge corrections, 42 runs: 2 to 3 s each on 4 vCPUs (Intel Xeon), summing to 86 s.", "Its runs, timed or not, include those on the perfect crystal, and any on an element, but not those behind its hull of competing phases."]}}